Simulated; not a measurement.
{"formula": "CsNiAsF6", "space_group": "C2", "property": "magnetic ground state among collinear orders", "method": {"name": "r²SCAN+U (U = 2.4 eV on Ni)", "program": "dft", "known_error": "On oxides and halides with a U in our tests, it told rightly whether a magnet has a net moment or is an antiferromagnet in 158 of 184, missed measured ordered moments by 0.3 μB on average, and gave an order to 10 of 11 that really have none. Its competing phases and elements may have used any of our builds. Put on one zero, their energies agreed within 0.13 meV per atom in nine of ten, but about one magnetic run in fifty ended in another state."}, "notes": ["The moments are spins alone, and a site's is that within a sphere whose radius is about 0.4 of its atom's shortest bond.", "A label such as F3 counts that element's sites, in the structure's order.", "In our tests on five chlorides and bromides, the gap in r²SCAN with a U was up to 1.5 eV too narrow. We have tested no fluoride, whose gap may be several eV too narrow."], "caution": "Some of these results are doubtful; see the notes after them.", "structure": {"cell": {"a": 5.928, "b": 8.567, "c": 6.44, "beta": 92.85}, "sites": [["Cs", "2a", 0, 0, 0], ["Ni", "2b", 0, 0.6888, 0.5], ["As", "2b", 0, 0.3208, 0.5], ["F", "4c", 0.1195, 0.4853, 0.6556], ["F", "4c", 0.2188, 0.8333, 0.6622], ["F", "4c", 0.2809, 0.2009, 0.7138]], "relaxed_in": "r²SCAN+U (U = 2.4 eV on Ni)", "starting_structure": "a calculated one from the Alexandria database"}, "values": {"magnetic_order": "ferromagnetic", "kind_of_order_is_decided_in_this_method": false, "net_moment_μB_per_formula_unit": 2.0, "magnetisation_T": 0.14, "site_moments_μB": {"Ni": 1.73, "F3": 0.03}, "list_of_orders": [{"order": "spins opposed in all of the Ni–Ni pairs at 5.21 Å and none at 6.44 Å", "energy_meV_per_magnetic_atom": -0.2}, {"order": "spins opposed in all of the Ni–Ni pairs at 5.21 Å and all at 6.44 Å", "energy_meV_per_magnetic_atom": -0.2}, {"order": "spins opposed in half of the Ni–Ni pairs at 5.21 Å and none at 6.44 Å", "energy_meV_per_magnetic_atom": -0.2}, {"order": "spins opposed in half of the Ni–Ni pairs at 5.21 Å and all at 6.44 Å", "energy_meV_per_magnetic_atom": -0.2}, {"order": "parallel spins", "energy_meV_per_magnetic_atom": 0}]}, "ground_state": {"method": "r²SCAN+U", "program": "dft", "energy_above_hull_meV_per_atom": 124}, "notes_on_the_results": {"notes": ["By their coarse meshes of k-points, the list's energies can be several meV off.", "The lowest orders that were compared lie within 1 meV per magnetic atom of each other, so in this method the crystal would order only below about 10 K, if at all, unless other pairs of spins couple more strongly.", "The magnetic order is undecided, since the lowest states are too close to rank with confidence. One of them has opposed spins and no net moment, and the values are for another.", "No state is clearly lower than this one, of those found from seven collinear starts. The list's distances and energies, per Ni, are from rougher runs with fewer k-points, on the structure relaxed from parallel spins. With the full k-points, and relaxed only where that promised a gain, the best other state lies 0.2 meV per Ni lower. That is so slight that parallel spins are shown by convention. The gap depends on the order: in r²SCAN+U and on the same k-points, another state, with opposed spins and no net moment, has a gap that is 0.06 eV wider. The list leaves out further states, from 0.0 up."]}}